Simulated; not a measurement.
{"formula": "Na4NiF6", "space_group": "R-3c", "property": "electric field gradients and quadrupole couplings", "method": {"name": "r²SCAN+U (U = 2.4 eV on Ni)", "program": "our DFT code", "known_error": "In our tests on 74 crystals, none a known magnet or with a U, 83 quadrupole couplings lay typically 10% from the measured ones, but small ones can be far off, and in four salts with nearly degenerate d orbitals Fe's Mössbauer splittings were mostly 1.6 to 3 times too large."}, "notes": ["The gradients are for atoms at rest. Vzz is the tensor's principal value of largest size. A coupling is the size of eQVzz/h, for the isotope's tabulated quadrupole moment Q (Stone, IAEA, INDC(NDS)-0833, 2021). A site's number counts its element's sites in the structure's order.", "The gradient at Ni is less sure than the known error says. In our repeats of gradients over 0.3 × 10²¹ V/m² that passed our other checks, our DFT code's and VASP's sizes differed by over a quarter at 17 of 48 sites of Ni and 12 of 44 of Ir, against 4% of all others.", "The gradients are those of the magnetic state, whose order, uneven filling of the orbitals or slight distortion can give a site a gradient or an asymmetry that the structure's symmetry forbids. Where it makes a site's atoms differ, the largest is given. An NQR line leaves out the hyperfine field of that order, which would split it.", "The remaining notes are on the crystal's structure and ground state.", "In our tests on five chlorides and bromides, the gap in r²SCAN with a U was up to 1.5 eV too narrow. We have tested no fluoride, whose gap may be several eV too narrow.", "r²SCAN+U can choose the wrong magnetic order, or give one to a crystal that really has none."], "caution": "The crystal's structure or ground state is in some doubt; see the notes after the results.", "structure": {"cell": {"a": 9.131, "c": 11.009}, "sites": [["Na", "6a", 0, 0, 0.25], ["Na", "18e", 0.3607, 0, 0.25], ["Ni", "6b", 0, 0, 0], ["F", "36f", 0.0326, 0.1912, 0.3943]], "relaxed_in": "r²SCAN+U (U = 2.4 eV on Ni)", "starting_structure": "a calculated one from the Alexandria database"}, "values": {"sites": {"Na1": {"Vzz_1e21_V_per_m2": -1.06, "asymmetry": 0.0, "Vzz_axis": "along c", "isotope": "23Na", "quadrupole_coupling_size_MHz": 2.67, "highest_NQR_line_MHz": 1.33}, "Na2": {"Vzz_1e21_V_per_m2": -0.34, "asymmetry": 0.69, "Vzz_axis": "at 65° to its shortest bond (to F)", "isotope": "23Na", "quadrupole_coupling_size_MHz": 0.862, "highest_NQR_line_MHz": 0.463}, "Ni": {"Vzz_1e21_V_per_m2": 0.104, "asymmetry": 0.0, "isotope": "61Ni", "quadrupole_coupling_size_MHz": 0.408, "highest_NQR_line_MHz": 0.204}, "F": {"Vzz_1e21_V_per_m2": 4.92, "asymmetry": 0.21}}}, "ground_state": {"method": "r²SCAN+U", "program": "our DFT code", "energy_above_hull_meV_per_atom": 36, "magnetic_order": "ferromagnetic", "kind_of_order_is_decided_in_this_method": false}, "notes_on_the_results": {"notes": ["The remaining notes are on the crystal's structure and ground state.", "The magnetic order is undecided, since the lowest states are too close to rank with confidence.", "The gap depends on the order: in r²SCAN+U and on the same k-points, another state, with opposed spins and no net moment, has a gap that is 0.09 eV wider."]}, "run_times": {"this_property": ["Our DFT code, r²SCAN+U single point with electric field gradients (22 atoms, 128 k-points, spin-polarised): 25 s on 16 vCPUs (Intel Xeon)."]}}